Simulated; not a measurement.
{"title": "A matched pair for the selective deposition of As-doped Si: AsH₃, with no inhibitor, on bare Si and on Si₃N₄", "precursor": "AsH₃ [arsine]", "series": ["Selective deposition: each precursor, with no inhibitor, on two surfaces. The first is bare Si(100), with buckled dimers (p(2×2)), and the second is amorphous Si₃N₄ with 4.3 NH₂ and 4.3 NH per nm²", "Selective deposition: AsH₃ [arsine], with no inhibitor, on two surfaces. The first is bare Si(100), with buckled dimers (p(2×2)), and the second is each member in turn"], "method": "Plane-wave PAW DFT, on periodic slabs. Learned potentials quenched any glass and proposed the poses and paths, and r²SCAN+rVV10 refined the lowest, so it gives the structures, bond lengths and charges. The other functionals' energies are single points on those structures, with hybrids only where the slab has a gap. A lower pose or path may exist, and only a few sorts of first reaction were searched.", "known_errors": "Such calculations failed our test of whether they predict a measured selectivity. A kinetic rule, which we fixed beforehand, turned their energies into a call of growth on one surface, on the other, or with no selectivity. It was right for 22 of 50 published cases (44%), where always saying “no selectivity” is right for 25. Of the 25 selective cases it got 6 and had 3 backwards, and it called 9 of the other 25 selective. Where all the functionals agreed it was right for 19 of 38. On 24 further cases it got 11, as does that same guess. This tests the slabs, the energies and that rule together, and says nothing of any one energy's accuracy. The simpler comparisons of rates that are given here weren't tested themselves, and neither they nor the methods' agreement should be read as a forecast of whether or where a film grows. Each surface is one small, ideal patch, which is taken to stay as it is. A rate is that of the most reactive site that was found, however scarce, so a face with few such sites can seem as reactive as one with many. Steps, grain boundaries, dirt, later reactions, the precursor's decomposition in the gas and the growth of nuclei are left out, so a ratio of first steps' rates isn't a film's selectivity. This method's transition states missed our check against measurements: r²SCAN+rVV10 put 18 of 19, mostly of small molecules on silicon and metals, lower against the gas than experiments do, and was off by 0.38 eV on average (76% of their mean size, or 3.7 decades in a rate at 250 °C), and rev-vdW-DF2 by 0.30 eV (59%). A second check judged r²SCAN+rVV10's mean errors by pass marks that we fixed beforehand. Its measurements are mostly of small molecules, and its desorptions mostly of weakly bound ones, near 200 K. The 55 free-energy barriers to desorption from metals were 22% off, mostly too high, which passes, but is no better than guessing one value for all (rev-vdW-DF2 was 30% off, mostly too low, and misses). Without Au and Ag r²SCAN+rVV10's error is 32%, which would miss. The 31 on bare oxides and graphite were 18% off, which passes (rev-vdW-DF2 was 29% off, and misses). The 20 prefactors of desorption were 1.5 decades off, mostly too high, which only just passes, but is no better than guessing one value for all. The 16 free-energy barriers to a first reaction on metals were 26% off, mostly too low, which misses (rev-vdW-DF2 was 26% off, mostly too low, and misses). The 14 free-energy barriers to a layer's decomposition on metals were 51% off, mostly too high, which misses, and is no better than guessing one value for all (rev-vdW-DF2 was 50% off, and misses). The worst was four times too high, in a perfect layer that left its fragments no free site, and 3 more layers gave no value. The 10 chances that a precursor reacts at a collision were 4.2 decades off, too high in 8, which misses, and is no better than guessing one value for all (rev-vdW-DF2 was 4.0 decades off, too high in 8, and misses). About half of those references are our estimates from the dose that saturates a face, whereas the calculation is for its best site. The 12 chances that H₂ or CH₄ reacts at a collision with a metal were 1.6 decades off, too high in 12, which passes (rev-vdW-DF2 was 1.0 decades off, too high in 10, and passes). The 43 full layers' densities were 27% off, which misses. On metals the outcome was right for 42 of 43 molecules that react on heating, and 18 of 27 that leave whole, which misses. Another 5 of its slowest cases hadn't ended. No rate was checked for a precursor of Mo, Ru or Hf, on a native oxide, or for any precursor on a layer. The Si₃N₄ slab isn't in its lowest form. The values here count from the slab as it was prepared, unless they say otherwise.", "definitions": "Energies are electronic ones, in eV, with no zero-point term. A binding energy, a top and a reaction energy count from the surface and the molecule apart, and are negative where they lie lower. A reaction's top is its highest saddle, or what stands in for one, and its products may lie higher still. Its barrier is that top above the whole molecule's bound state, as it's given. No barrier was searched between that state and the gas or a path's start, so the desorption barrier is taken as the binding's size. A reaction's values are those of the site where its path was followed, and its product may lie lower at another. A table of the fastest reaction's rates takes each method's own fastest at each temperature. A star marks what is bound to the surface, and ·H a molecule or ligand that has taken up a hydrogen.", "rates": {"about": "Rates are by transition-state theory, from each named method's energies on r²SCAN+rVV10's structures, with a value for each temperature. The spread is the range of the methods' logarithms. rev-vdW-DF2 and optB88-vdW are close kin, so their agreement shows little. Gases are ideal, with their translation, rigid rotation, symmetry number and spin. Calculated vibrations are r²SCAN+rVV10's harmonic ones, of the whole molecule and of the surface's light atoms that it engages. A small imaginary one counts as real, and any under 50 cm⁻¹ is raised to that. Every site is taken to cover 0.2 nm², to match the calculated one, to ignore its neighbours and to trap each molecule that strikes it while it's empty. Desorption follows from that by detailed balance. “At once” marks a constant over kT/h, about 10¹³ s⁻¹, where this theory fails and no spread is given. A reaction's rate is how fast an unreacted site is converted for good, if that were its only reaction. A product can fall back until its by-product leaves, or until a further step uses it up, which is assumed to take a second. Only the time that a site spends unreacted is counted, so a rate can exceed that step's. The rate includes the wait for a molecule, so it can't exceed the collisions, and methods that all reach that limit may still differ on the barrier. Tunnelling, other conformers and a weakly bound molecule's free gliding are left out, so the spread isn't the whole error. These are single steps on an ideal face, and not rates of growth.", "celsius": [400, 500, 600], "pressures_Pa": {"precursor": 10}}, "surfaces": {"bare Si": {"is": "bare Si(100), with buckled dimers (p(2×2))", "note": "The p(2×2) buckling stands in for the real face's closely related c(4×2).", "slab's_band_edges_from_the_vacuum_eV": {"r²SCAN+rVV10": {"highest_filled": -5.35, "lowest_empty": -4.9}, "HSE06-D3(BJ)": {"highest_filled": -5.51, "lowest_empty": -4.7}}}, "Si₃N₄": {"is": "amorphous Si₃N₄ with 4.3 NH₂ and 4.3 NH per nm²", "note": "This is one patch of 1.2 nm² of one glass, whose sites differ from each other and from other patches'. Its top has tetrahedra that share an edge, which may be unusually reactive.", "slab's_band_edges_from_the_vacuum_eV": {"r²SCAN+rVV10": {"highest_filled": -4.53, "lowest_empty": -0.76}, "HSE06-D3(BJ)": {"highest_filled": -5.15, "lowest_empty": -0.75}}}}, "precursor_on_the_clean_surfaces": {"bare Si": {"cell": "1.18 nm², 72 atoms before the gas, 2×2 k-points and 510 eV", "doubts": ["Scissions were searched for within a row of dimers. One across the trough between two rows is given only if a pose fell that way, and its top might be lower, as one molecule's was by 0.25 eV."], "whole_molecule": {"held_by": "1 bond between its As and the face's Si", "shortest_distances_Å": {"its As to the face's Si": 2.42}, "binding_energy_eV": {"r²SCAN+rVV10": -1.0, "rev-vdW-DF2": -0.85, "optB88-vdW": -0.87, "HSE06-D3(BJ)": -1.19, "spread": "0.34 eV (34%)"}, "vibrations": "calculated", "desorption": {"log10_prefactor_per_second_at_500_C": 15.1, "log10_rate_constant_per_second": {"r²SCAN+rVV10": [8.9, 9.7, 10.3], "rev-vdW-DF2": [10.0, 10.7, 11.2], "optB88-vdW": [9.8, 10.5, 11.0], "HSE06-D3(BJ)": [7.4, 8.4, 9.2], "spread": [2.3, 2.0]}}}, "fastest_reaction_by_r²SCAN+rVV10_at_500_C": {"equation": "AsH₃ → AsH₂* + H*", "doubts": ["Some of these results are doubtful; see the notes after them."], "sort": "scission of its As–H bond", "lengths_at_its_top_Å": {"As–H, parting": 1.71, "As–Si, forming": 2.38, "H–Si, forming": 1.98}, "barrier_eV": {"r²SCAN+rVV10": 0.25, "rev-vdW-DF2": 0.25, "optB88-vdW": 0.27, "HSE06-D3(BJ)": 0.31, "spread": "0.06 eV (24%)"}, "top_eV": {"r²SCAN+rVV10": -0.75, "rev-vdW-DF2": -0.6, "optB88-vdW": -0.6, "HSE06-D3(BJ)": -0.88, "spread": "0.28 eV (37%)"}, "reaction_energy_eV": {"r²SCAN+rVV10": -2.4, "rev-vdW-DF2": -1.98, "optB88-vdW": -2.09, "HSE06-D3(BJ)": -2.42, "spread": "0.44 eV (18%)"}, "vibrations": "calculated", "log10_prefactor_per_second_at_500_C": 12.6, "notes_on_the_results": {"doubts": ["By r²SCAN+rVV10 at 500 °C its product mostly falls back, so its rate rests on the assumed further step, and would be higher if that is quicker.", "Its reaction energy is that of a lower form of the product, to which no way was calculated."]}}}, "Si₃N₄": {"cell": "1.16 nm², 105 atoms before the gas, 1×1 k-points and 510 eV", "whole_molecule": {"held_by": "no bond or hydrogen bond, going by distances", "shortest_distances_Å": {"its As to the face's N": 3.2}, "bader_charge_of_the_bound_molecule_e": -0.01, "binding_energy_eV": {"r²SCAN+rVV10": -0.39, "rev-vdW-DF2": -0.33, "optB88-vdW": -0.4, "HSE06-D3(BJ)": -0.51, "ωB97M-V": -0.42, "spread": "0.18 eV (46%)"}, "vibrations": "calculated", "desorption": {"log10_prefactor_per_second_at_500_C": 14.5, "log10_rate_constant_per_second": {"r²SCAN+rVV10": [12.8, 13.0, 13.2], "rev-vdW-DF2": ["at once", "at once", "at once"], "optB88-vdW": [12.7, 12.9, 13.1], "HSE06-D3(BJ)": [11.9, 12.3, 12.5], "ωB97M-V": [12.6, 12.9, 13.0]}}}, "fastest_reaction_by_r²SCAN+rVV10_at_500_C": {"equation": "AsH₃ → AsH₂* + H*, with the H going to the face's N, opening one of the face's Si–N bonds", "doubts": ["Some of these results are doubtful; see the notes after them."], "sort": "loss of a proton from its As–H to the face's N", "lengths_at_its_top_Å": {"As–H, parting": 3.64, "N–Si, parting": 1.87, "H–N, forming": 1.02, "As–Si, forming": 3.5}, "bader_charge_of_the_gas's_atoms_at_its_end_e": -0.12, "barrier_eV": {"r²SCAN+rVV10": 1.08, "rev-vdW-DF2": 1.03, "optB88-vdW": 1.06, "HSE06-D3(BJ)": 1.04, "ωB97M-V": 1.11, "spread": "0.08 eV (7%)"}, "top_eV": {"r²SCAN+rVV10": 0.69, "rev-vdW-DF2": 0.7, "optB88-vdW": 0.66, "HSE06-D3(BJ)": 0.53, "ωB97M-V": 0.69, "spread": "0.17 eV (25%)"}, "reaction_energy_eV": {"r²SCAN+rVV10": -0.15, "rev-vdW-DF2": -0.11, "optB88-vdW": -0.19, "HSE06-D3(BJ)": -0.28, "ωB97M-V": -0.1, "spread": "0.18 eV (120%)"}, "vibrations": "calculated", "log10_prefactor_per_second_at_500_C": 12.2, "notes_on_the_results": {"doubts": ["By r²SCAN+rVV10 at 500 °C its product mostly falls back, so its rate rests on the assumed further step, and would be higher if that is quicker."]}}, "other_reactions": [{"equation": "N–H* + AsH₃ → N–AsH₂* + H₂", "doubts": ["Some of these results are doubtful; see the notes after them."], "r²SCAN+rVV10": {"top_eV": 1.96, "reaction_energy_with_the_by_product_in_the_gas_eV": 0.41}, "notes_on_the_results": {"doubts": ["One of its bonds parts where no saddle was located, so its saddle is that of another stage."]}}]}}, "comparison": {"about": "These are calculated steps on ideal slabs, and no forecast of whether or where a film grows, even where the methods agree. A rule that we built on such steps called 22 of 50 published cases of selective deposition rightly (44%), where always saying “no selectivity” gets 25. What follows comes from the same states as the rates above. The precursor's uptake is how often an empty site gains it for at least a second. Where the bound molecule stays that long, every collision is assumed to count, less any that a calculated saddle before that state turns back. Otherwise it's the collisions times the chance of its likeliest reaction that leaves its central atom there. It has a range where a product can fall back or carry that atom off, or where the whole molecule, if it ignored its neighbours, would fill most sites but leaves within a second, as the further step that uses that state up takes a second or no time. Where r²SCAN+rVV10 has a by-product leave within that second, its calculated exit is the further step, and gives no range.", "log10_of_the_precursor's_uptake_on_bare Si_over_that_on_Si₃N₄": {"r²SCAN+rVV10": ["9.1 to 16.1", "7.4 to 15.1", "5.1 to 15.3"], "rev-vdW-DF2": ["7.5 to 16.3", "4.8 to 16.0", "2.8 to 14.5"], "optB88-vdW": ["7.9 to 14.8", "5.3 to 15.6", "3.2 to 14.2"], "HSE06-D3(BJ)": ["8.0 to 15.1", "6.5 to 14.4", "4.3 to 14.7"], "spread": [1.6, 2.3]}, "at_500_C": "By r²SCAN+rVV10, on bare Si the precursor is taken up by reacting (AsH₃ → AsH₂* + H*), at about 10^3 s⁻¹. On Si₃N₄ the precursor is taken up by reacting (AsH₃ → AsH₂* + H*, with the H going to the face's N, opening one of the face's Si–N bonds), at under 10^-10 s⁻¹, or at about 10^-4 s⁻¹ if that product, which can fall back, is used up at once. Its calculated uptake is at least tenfold faster on bare Si by all 4 methods."}, "run_times": {"about": "Measured hours of all the calculations that this pair draws on, most of which other records share. A card is a GPU.", "programs": ["dft", "dft", "PET-MAD-S 1.6.0", "simple-dftd3 1.7"], "r²SCAN+rVV10": {"core_hours": 63.37}, "rev-vdW-DF2": {"core_hours": 4.86}, "optB88-vdW": {"core_hours": 5.29}, "HSE06-D3(BJ)": {"core_hours": 16.79}, "ωB97M-V": {"core_hours": 16.62, "card_hours": 0.01}, "searches, and other runs": {"core_hours": 88.35, "card_hours": 0.09}}}